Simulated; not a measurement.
{"formula": "Rb7Mn12Sb12", "space_group": "C2/m", "property": "orbital make-up of the electronic states", "method": {"name": "r²SCAN+rVV10, with Löwdin's projections of the states", "program": "our DFT code", "known_error": "In our tests on 61 crystals, our DFT code and VASP agreed within 0.05 eV on a centre and 1 point on a share nine times in ten, but another choice of orbitals often changes a share by 10 to 60% of itself, and typically moves a centre by 0.1 eV, or by 0.3 for an early metal's d and 0.7 for a metal's p."}, "notes": ["Our DFT code projects the states on free atoms' orbitals, made orthogonal by Löwdin's method, and our own script averages over energy, so counts and shares are approximate.", "A shell's centre is the mean energy of the middle 80% of its filled states, over all its element's atoms, and its marks are the means around their 10% and 90% points. Its count includes its share of the bonds, so a formally empty shell has one too.", "Energies are from the Fermi level, and states are counted down to −12 eV, or −17 for Rb 4p, Sb 5s and Sb 5p. A shell may have gaps between its marks, so its centre is a mean and needn't be a level. Weight in a distant band can pull a mark far out, and the centre too.", "Densities of states are of both spins, and are converged to about 5%, except beside narrow peaks and in dips. Those at the Fermi level are averaged over about 0.1 eV, so beside a steep edge they take in its tail.", "The empty d shell of Rb isn't projected on, though those of Ca, Sr and Ba are. So the other atoms' figures take in part of that weight, and can read up to about a fifth higher than they would beside one of those three.", "The rest of the states lies in shells that aren't named, such as most elements' outer s, or in no orbital, as between the atoms. Most metals' empty p shells aren't projected on, so their neighbours' counts and shares take in part of that weight.", "These states are calculated without spin–orbit coupling, which would split Rb 4p and Sb 5p.", "The remaining notes are on the crystal's structure and ground state.", "r²SCAN+rVV10 can give a metal moments that are too large, or that the real one lacks, and can choose the wrong order.", "r²SCAN's large moments on Mn made several metals' volumes over 5% too large in our tests."], "values": {"filled_shells": {"Rb 4p": {"electrons_per_atom": 6.0, "centre_eV": -12.08, "lower_mark_eV": -12.5, "upper_mark_eV": -11.8}, "Mn 3d": {"electrons_per_atom": 5.5, "centre_eV": -3.36, "lower_mark_eV": -4.3, "upper_mark_eV": -1.4}, "Sb 5s": {"electrons_per_atom": 1.7, "centre_eV": -9.23, "lower_mark_eV": -10.7, "upper_mark_eV": -5.8}, "Sb 5p": {"electrons_per_atom": 4.3, "centre_eV": -2.37, "lower_mark_eV": -4.5, "upper_mark_eV": -0.8}}, "states_at_the_fermi_level_per_eV_per_atom": 0.059, "mean_states_per_eV_per_atom_in_ranges_from_the_fermi_level": {"−1.5 to 0 eV": 0.54, "−0.3 to 0 eV": 0.13, "0 to 0.3 eV": 0.055, "0 to 1.5 eV": 0.43}, "shares_at_the_fermi_level_percent": {"Sb 5p": 57, "Mn 3d": 35, "the rest": 8}, "states_at_the_fermi_level_per_eV_per_atom_of_its_element": {"Mn 3d": 0.054, "Sb 5s": 0.001, "Sb 5p": 0.086}}, "structure": {"cell": {"a": 26.367, "b": 4.402, "c": 16.567, "beta": 102.9}, "sites": [["Rb", "2a", 0, 0, 0], ["Rb", "4i", 0.0782, 0, 0.5592], ["Rb", "4i", 0.12, 0, 0.87], ["Rb", "4i", 0.2388, 0, 0.71], ["Mn", "4i", 0.0465, 0, 0.2891], ["Mn", "4i", 0.1655, 0, 0.1245], ["Mn", "4i", 0.2101, 0, 0.4577], ["Mn", "4i", 0.2787, 0, 0.9598], ["Mn", "4i", 0.3733, 0, 0.6171], ["Mn", "4i", 0.399, 0, 0.8018], ["Sb", "4i", 0.1518, 0, 0.2915], ["Sb", "4i", 0.2692, 0, 0.1224], ["Sb", "4i", 0.3153, 0, 0.4615], ["Sb", "4i", 0.3835, 0, 0.955], ["Sb", "4i", 0.4783, 0, 0.6217], ["Sb", "4i", 0.4973, 0, 0.1997]], "relaxed_in": "r²SCAN+rVV10", "starting_structure": "a measured one from the Crystallography Open Database"}, "ground_state": {"method": "r²SCAN+rVV10", "program": "our DFT code", "energy_above_hull_meV_per_atom": 2, "magnetic_order": "antiferromagnetic"}, "notes_on_the_results": {"notes": ["Within 1.5 eV of the Fermi level the density of states, per eV and atom and averaged over about 0.1 eV, is highest (1.30) at the upper end of that range. Within 1.5 eV of the Fermi level it is lowest (0.054) at +0.20 eV."]}, "run_times": {"this_property": ["Our DFT code, r²SCAN+rVV10 single point with density of states (31 atoms, 192 k-points, 900-point k-mesh for the density of states, spin-polarised): 64 min on 16 vCPUs (AMD EPYC)."]}}